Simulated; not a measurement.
{"formula": "K3Bi2PaO9", "space_group": "P-3m1", "property": "electric field gradients and quadrupole couplings", "method": {"name": "r²SCAN", "program": "dft", "known_error": "In our tests on 74 crystals, 83 quadrupole couplings of various elements lay typically 10% from the measured ones, and within 25% four times in five, though small ones can be far off."}, "notes": ["The gradients are for atoms at rest. Vzz is the tensor's principal value of largest size. A coupling is the size of eQVzz/h, for the isotope's tabulated quadrupole moment Q (Stone, IAEA, INDC(NDS)-0833, 2021, and for Bi arXiv:2503.19488). A site's number counts its element's sites in the structure's order. The gradients are calculated with harder PAW data than usual, which can change the gradients at elements other than Bi by about a tenth.", "Spin–orbit coupling is left out, which can move the gradients at and beside Bi and Pa. In our tests it moved some heavy elements' by next to nothing, and Bi's in Bi₂Se₃ by over half.", "The remaining notes are on the crystal's structure and ground state.", "Few compounds of Pa have been made, so a missing competing phase is likelier than usual.", "Where empty 5f levels set the gap, that in r²SCAN can be far narrower than a hybrid functional's, and we haven't tested it against measurement."], "structure": {"cell": {"a": 5.976, "c": 7.347}, "sites": [["K", "1a", 0, 0, 0], ["K", "2d", "1/3", "2/3", 0.3242], ["Bi", "2d", "1/3", "2/3", 0.837], ["Pa", "1b", 0, 0, 0.5], ["O", "3e", 0.5, 0, 0], ["O", "6i", 0.1685, 0.8315, 0.6707]], "relaxed_in": "r²SCAN", "starting_structure": "a calculated one from the Alexandria database"}, "values": {"sites": {"K1": {"Vzz_1e21_V_per_m2": 0.46, "asymmetry": 0.0, "isotope": "39K", "quadrupole_coupling_size_MHz": 0.669, "highest_NQR_line_MHz": 0.335}, "K2": {"Vzz_1e21_V_per_m2": -0.155, "asymmetry": 0.0, "isotope": "39K", "quadrupole_coupling_size_MHz": 0.226, "highest_NQR_line_MHz": 0.113}, "Bi": {"Vzz_1e21_V_per_m2": 1.65, "asymmetry": 0.0, "Vzz_axis": "along c", "isotope": "209Bi", "quadrupole_coupling_size_MHz": 16.8, "highest_NQR_line_MHz": 2.8}, "Pa": {"Vzz_1e21_V_per_m2": null}, "O1": {"Vzz_1e21_V_per_m2": 17.8, "asymmetry": 0.01, "isotope": "17O", "quadrupole_coupling_size_MHz": 11.0, "highest_NQR_line_MHz": 3.3}, "O2": {"Vzz_1e21_V_per_m2": 10.0, "asymmetry": 0.0, "isotope": "17O", "quadrupole_coupling_size_MHz": 6.19, "highest_NQR_line_MHz": 1.86}}}, "ground_state": {"method": "r²SCAN", "program": "dft", "energy_above_hull_meV_per_atom": 24, "magnetic_order": "none"}, "notes_on_the_results": {"notes": ["In 10²¹ V/m², Vzz comes out as +1.14 (asymmetry 0.00) at Pa. That isn't given as a value, since the f shell may be partly filled, and this calculation can't be relied on for which of its orbitals are filled.", "By Löwdin's projections, Bi's p orbital along the axis of Vzz holds 0.57 electrons, and the two across it 0.57 each on average. These counts move charge from anions to cations, so they compare only between sites with like neighbours, and to about 0.03 electron. In our tests an imbalance of under 0.2 electron followed the gradient poorly."]}, "run_times": {"this_property": ["r²SCAN single point with electric field gradients (15 atoms, 240 k-points, 800 eV cutoff): 56 s on 4 vCPUs (Intel Xeon).", "r²SCAN single point (15 atoms, 240 k-points): 30 s on 4 vCPUs (Intel Xeon).", "Together these used 5.7 vCPU-minutes."]}}